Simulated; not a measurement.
{"series": "Selective deposition: AlMe₂(OiPr) [isopropoxodimethylaluminium], after each inhibitor, on two surfaces. The first is bare Cu(111), and the second is amorphous SiO₂ with 4.1 OH per nm²", "what_changes": "the inhibitor", "about": "These values are gathered from the members' own records, and the series may have further members that aren't given here. A pair of members is compared in the methods that have both. The methods disagree on it if two put it in opposite orders, each by more than any stated margin, and it's otherwise too close to tell if one is within that margin. Signs are counted likewise. A percentage is null where the mean size is within the margin. Agreement between methods doesn't show that they're right.", "quantities": [{"quantity": "the inhibitor's binding energy on the first clean surface less that on the second, in eV, which is negative where the first binds it more strongly", "methods_and_checks": ["Plane-wave PAW DFT, on periodic slabs. Learned potentials quenched any glass and proposed the poses and paths, and r²SCAN+rVV10 refined the lowest, so it gives the structures, bond lengths and charges. The other functionals' energies are single points on those structures, with hybrids only where the slab has a gap. A lower pose or path may exist, and only a few sorts of first reaction were searched. This method's transition states missed our check against measurements: r²SCAN+rVV10 put 18 of 19, mostly of small molecules on silicon and metals, lower against the gas than experiments do, and was off by 0.38 eV on average (76% of their mean size, or 3.7 decades in a rate at 250 °C), and rev-vdW-DF2 by 0.30 eV (59%). A second check judged r²SCAN+rVV10's mean errors by pass marks that we fixed beforehand. Its measurements are mostly of small molecules, and its desorptions mostly of weakly bound ones, near 200 K. The 55 free-energy barriers to desorption from metals were 22% off, mostly too high, which passes, but is no better than guessing one value for all (rev-vdW-DF2 was 30% off, mostly too low, and misses). Without Au and Ag r²SCAN+rVV10's error is 32%, which would miss. The 31 on bare oxides and graphite were 18% off, which passes (rev-vdW-DF2 was 29% off, and misses). The 20 prefactors of desorption were 1.5 decades off, mostly too high, which only just passes, but is no better than guessing one value for all. The 16 free-energy barriers to a first reaction on metals were 26% off, mostly too low, which misses (rev-vdW-DF2 was 26% off, mostly too low, and misses). The 14 free-energy barriers to a layer's decomposition on metals were 51% off, mostly too high, which misses, and is no better than guessing one value for all (rev-vdW-DF2 was 50% off, and misses). The worst was four times too high, in a perfect layer that left its fragments no free site, and 3 more layers gave no value. The 10 chances that a precursor reacts at a collision were 4.2 decades off, too high in 8, which misses, and is no better than guessing one value for all (rev-vdW-DF2 was 4.0 decades off, too high in 8, and misses). About half of those references are our estimates from the dose that saturates a face, whereas the calculation is for its best site. The 12 chances that H₂ or CH₄ reacts at a collision with a metal were 1.6 decades off, too high in 12, which passes (rev-vdW-DF2 was 1.0 decades off, too high in 10, and passes). The 43 full layers' densities were 27% off, which misses. On metals the outcome was right for 42 of 43 molecules that react on heating, and 18 of 27 that leave whole, which misses. Another 5 of its slowest cases hadn't ended. No rate was checked for a precursor of Mo, Ru or Hf, on a native oxide, or for any precursor on a layer. These are calculated steps on ideal slabs, and no forecast of whether or where a film grows, even where the methods agree. A rule that we built on such steps called 22 of 50 published cases of selective deposition rightly (44%), where always saying “no selectivity” gets 25."], "members": [{"member": "AcOH [acetic acid]", "r²SCAN+rVV10": 0.43, "rev-vdW-DF2": 0.58, "optB88-vdW": 0.66}, {"member": "Hacac [acetylacetone (enol)]", "r²SCAN+rVV10": 0.34, "rev-vdW-DF2": 0.53, "optB88-vdW": 0.63}, {"member": "SiMe₂(NMe₂)₂ [bis(dimethylamino)dimethylsilane]", "r²SCAN+rVV10": 0.14, "rev-vdW-DF2": 0.46, "optB88-vdW": 0.51}, {"member": "SiMe₃(NMe₂) [(dimethylamino)trimethylsilane]", "r²SCAN+rVV10": 0.15, "rev-vdW-DF2": 0.4, "optB88-vdW": 0.49}, {"member": "aniline", "r²SCAN+rVV10": -0.05, "rev-vdW-DF2": 0.17, "optB88-vdW": 0.34}]}]}